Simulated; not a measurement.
{"formula": "Ag2AuF", "space_group": "R3m", "property": "plasma frequency and Fermi velocity", "method": {"name": "r²SCAN", "program": "The DFT code and BoltzTraP2 26.3.1", "known_error": "In our tests on 28 metals, its plasma frequencies missed the measured ones by 13% in the median and were mostly too high, most of all in the magnets Fe and FeSn, at 1.7 and 2.6 times the measured."}, "notes": ["BoltzTraP2 interpolated the bands from 438 irreducible k-points. The sums over the Fermi surface are at 300 K, without spin–orbit coupling. The plasma frequency is Drude's, unscreened. All electrons are taken to have one mean free path λ, which isn't calculated. Correlations that make electrons heavier are left out."], "values": {"plasma_frequency_eV": 5.85, "rms_fermi_velocity_1e5_m_per_s": 11.5, "resistivity_times_mean_free_path_1e-16_ohm_m2": 16.9, "lowest_plasma_frequency_eV": 2.48, "highest_plasma_frequency_eV": 6.95, "resistivity_times_mean_free_path_along_best_axis_1e-16_ohm_m2": 12.2, "resistivity_times_mean_free_path_along_worst_axis_1e-16_ohm_m2": 71.8}, "structure": {"cell": {"a": 2.963, "c": 24.382}, "sites": [["Ag", "3a", 0, 0, 0], ["Ag", "3a", 0, 0, 0.1885], ["Au", "3a", 0, 0, 0.4275], ["F", "3a", 0, 0, 0.5947]], "relaxed_in": "r²SCAN", "starting_structure": "a calculated one from the Alexandria database"}, "ground_state": {"method": "r²SCAN", "program": "dft", "energy_above_hull_meV_per_atom": 0, "magnetic_order": "none"}, "notes_on_the_results": {"notes": ["The plasma frequency is 6.95 eV in the ab plane and 2.48 along c, with a root mean square of 5.85. On their own k-mesh, these sums have 0.15 states per eV and atom at the Fermi level.", "The resistivity times λ is 12.2 × 10⁻¹⁶ Ω m² in the ab plane and 71.8 along c, with a harmonic mean of 16.9."]}, "run_times": {"this_property": ["r²SCAN single point with band energies, 3 runs (4 atoms, 784 k-points): from 20 s (bands at 130 k-points) to 34 s (bands at 438 k-points) on 4 vCPUs (AMD EPYC), summing to 83 s.", "BoltzTraP2, band interpolation and Boltzmann transport, 2 runs (4 atoms, 2 bands): 7 s (130 irreducible k-points) and 8 s (438 irreducible k-points) on 4 vCPUs (AMD EPYC).", "Together these used 6.5 vCPU-minutes."]}}